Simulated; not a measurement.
{"formula": "Ti2Mn4Ga3C3", "space_group": "C2/c", "property": "magnetic ground state among collinear orders", "method": {"name": "r²SCAN", "program": "dft", "known_error": "On metals of V to Ni other than oxides and halides in our tests, it told rightly whether a magnet has a net moment or is an antiferromagnet in 82 of 96, made strong magnets' net moments 14% too large on average, and gave moments to 13 of 22 that have no magnetic order. Its competing phases and elements may have used any of our builds. Put on one zero, their energies agreed within 0.13 meV per atom in nine of ten, but about one magnetic run in fifty ended in another state."}, "notes": ["The moments are spins alone, and a site's is that within a sphere whose radius is about 0.4 of its atom's shortest bond.", "A label such as Mn1 counts that element's sites, in the structure's order.", "The polarisation is averaged over about 0.1 eV.", "Moments that are too large can reverse the polarisation's sign, as they do in iron.", "In our tests r²SCAN made most magnetic metals' net moments too large, a few by over half. A weak moment can be several times too large, and even a large one may not be real."], "caution": "Some of these results are doubtful; see the notes after them.", "values": {"magnetic_order": "ferromagnetic", "kind_of_order_is_decided_in_this_method": true, "net_moment_μB_per_formula_unit": 10.25, "magnetisation_T": 0.83, "site_moments_μB": {"Mn1": 2.52, "Mn2": 2.52, "Ga1": -0.08, "Ga2": -0.08, "C1": -0.14, "C2": -0.15}, "spin_polarisation_at_fermi_level_percent": 7, "list_of_orders": [{"order": "parallel spins", "energy_meV_per_magnetic_atom": 0}, {"order": "spins opposed in none of the Mn1–Mn2 pairs at 2.72 Å, none of the Mn2–Mn2 pairs at 2.72 Å, none of the Mn1–Mn1 pairs at 2.72 Å and all of the Mn1–Mn2 pairs at 4.22 Å", "energy_meV_per_magnetic_atom": 7.5}, {"order": "spins opposed in all of the Mn1–Mn2 pairs at 2.72 Å, none of the Mn2–Mn2 pairs at 2.72 Å, none of the Mn1–Mn1 pairs at 2.72 Å and all of the Mn1–Mn2 pairs at 4.22 Å", "energy_meV_per_magnetic_atom": 50}]}, "structure": {"cell": {"a": 8.903, "b": 5.121, "c": 12.998, "beta": 103.2}, "sites": [["Ti", "8f", 0.0507, 0.0829, 0.904], ["Mn", "8f", 0.1115, 0.415, 0.0833], ["Mn", "8f", 0.2228, 0.4179, 0.4167], ["Ga", "4e", 0, 0.5342, 0.25], ["Ga", "8f", 0.1916, 0.1077, 0.2506], ["C", "4c", 0.25, 0.25, 0], ["C", "8f", 0.0839, 0.2515, 0.5]], "relaxed_in": "r²SCAN", "starting_structure": "a calculated one from the Open Quantum Materials Database"}, "ground_state": {"method": "r²SCAN", "program": "dft", "energy_above_hull_meV_per_atom": 78}, "notes_on_the_results": {"notes": ["By their coarse meshes of k-points, the list's energies can be several meV off.", "This is the lowest state found from 25 collinear starts. The list's distances and energies, per Mn, are from rougher runs with fewer k-points, on the structure relaxed from parallel spins. With the two compared states relaxed and with the full k-points, the best other state lies 6.2 meV per Mn higher. The list leaves out further states, from +53 up."]}}